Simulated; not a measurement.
{"series": "The Bi–Pd system: Hall coefficients", "what_changes": "the structure, and the share of Pd where the formulas differ", "about": "These values are gathered from the members' own records, and the series may have further members that aren't given here. A pair of members is compared in the methods that have both. The methods disagree on it if two put it in opposite orders, each by more than any stated margin, and it's otherwise too close to tell if one is within that margin. Signs are counted likewise. A percentage is null where the mean size is within the margin. Agreement between methods doesn't show that they're right.", "quantities": [{"quantity": "the mean weak-field Hall coefficient at 295 K, for equal mean free paths, in 1e-10 m³/C", "methods_and_checks": ["Plane-wave PAW DFT, on perfect crystals at zero pressure, some of which may really be disordered, or stable only at another pressure or temperature. The main method is r²SCAN. Every method takes the main one's 0 K lattice. The transport is semiclassical, and the scattering isn't calculated: all states are assumed to have equal paths. The mean is a third of the Hall tensor's trace, and is negative for electrons. Our Hall coefficients missed their lab check, which was fixed beforehand for equal paths. In 15 nonmagnetic compounds at room temperature, two of them silicides and none an aluminide, the main method's differed from the measured ones by a median 59%, with one sign wrong, and 5 of 14 elements' signs were wrong too. For equal times the compounds' differed by 57%, with no sign wrong. With the phonons' own scattering they differed by 39%, with no sign wrong, in the 14 that gave a value. Most of the measurements are of films or were read off figures, and three doubtful ones were left out. Other studies of three of our worst misses, which we looked for only afterwards, differ from those used by up to tenfold and lie nearer to ours, so these figures may overstate our errors up to twofold."], "members": [{"member": "PdBi2 (C2/m)", "note": "In HSE06 the program warned of a possible lower state, with a gap or unpaired spins, though true metals can get that warning too. None was searched for.", "r²SCAN": 2.22, "PBEsol": 2.29, "LAK": 2.09, "HSE06": 1.94, "r²SCAN with spin–orbit coupling": -0.778}, {"member": "PdBi2 (I4/mmm)", "note": "Dispersion may matter to its structure, and was left out, so any weakly bound layers or chains may lie too far apart. Its lattice has imaginary harmonic phonons at 295 K in r²SCAN, of up to 1i meV. Whether the real crystal keeps this structure wasn't calculated.", "r²SCAN": -2.47, "PBEsol": -2.4, "LAK": -2.51, "HSE06": -2.46, "r²SCAN with spin–orbit coupling": -5.39}, {"member": "PdBi (Cmc2_1)", "note": "In HSE06 the program warned of a possible lower state, with a gap or unpaired spins, though true metals can get that warning too. None was searched for. In r²SCAN its bands' parts of the mean Hall coefficient for equal paths nearly cancel, so unequal scattering could change even its sign.", "r²SCAN": 1.14, "PBEsol": 0.919, "LAK": 1.18, "HSE06": 1.14, "r²SCAN with spin–orbit coupling": 1.8}, {"member": "PdBi (P2_1/c)", "note": "In HSE06 the program warned of a possible lower state, with a gap or unpaired spins, though true metals can get that warning too. None was searched for. In r²SCAN its bands' parts of the mean Hall coefficient for equal paths nearly cancel, so unequal scattering could change even its sign.", "r²SCAN": 0.303, "PBEsol": 0.168, "LAK": 0.358, "HSE06": 0.294, "r²SCAN with spin–orbit coupling": 1.27}, {"member": "PdBi (P6_3/mmc)", "note": "In HSE06 the program warned of a possible lower state, with a gap or unpaired spins, though true metals can get that warning too. None was searched for.", "r²SCAN": -1.36, "PBEsol": -1.2, "LAK": -1.37, "HSE06": -1.36, "r²SCAN with spin–orbit coupling": -2.17}, {"member": "Pd5Bi2 (C2/m)", "note": "In HSE06 the program warned of a possible lower state, with a gap or unpaired spins, though true metals can get that warning too. None was searched for. In r²SCAN its bands' parts of the mean Hall coefficient for equal paths nearly cancel, so unequal scattering could change even its sign. In r²SCAN and LAK the Hall tensor's terms change sharply with energy, which our row of energies may not resolve, so at 295 K it may be 10% off or more.", "r²SCAN": 0.134, "PBEsol": -0.428, "LAK": 0.071, "HSE06": 0.494, "r²SCAN with spin–orbit coupling": 1.36}, {"member": "Pd3Bi (Pmma)", "note": "In HSE06 the program warned of a possible lower state, with a gap or unpaired spins, though true metals can get that warning too. None was searched for. For a field along at least one axis, the Hall coefficient's sign depends on the scattering.", "r²SCAN": -2.38, "PBEsol": -1.83, "LAK": -1.42, "HSE06": -0.317, "r²SCAN with spin–orbit coupling": -1.89}], "agreement": {"margin": 0.05, "all methods": {"on_each_member's_sign": {"agree": 5, "disagree": 2}, "on_each_pair's_order": {"agree": 16, "disagree": 5}}, "PBEsol against r²SCAN": {"on_each_member's_sign": {"agree": 6, "disagree": 1}, "on_each_pair's_order": {"agree": 21, "disagree": 0}, "mean_difference": -0.00971, "mean_absolute_difference_as_percent_of_the_mean_size": 17.7, "mean_absolute_difference_in_changes_between_members_as_percent_of_their_mean_size": 18.9}, "LAK against r²SCAN": {"on_each_member's_sign": {"agree": 7, "disagree": 0}, "on_each_pair's_order": {"agree": 20, "disagree": 0, "too_close_to_tell": 1}, "mean_difference": 0.116, "mean_absolute_difference_as_percent_of_the_mean_size": 13.0, "mean_absolute_difference_in_changes_between_members_as_percent_of_their_mean_size": 15.7}, "HSE06 against r²SCAN": {"on_each_member's_sign": {"agree": 7, "disagree": 0}, "on_each_pair's_order": {"agree": 19, "disagree": 2}, "mean_difference": 0.306, "mean_absolute_difference_as_percent_of_the_mean_size": 27.2, "mean_absolute_difference_in_changes_between_members_as_percent_of_their_mean_size": 34.2}, "r²SCAN with spin–orbit coupling against r²SCAN": {"on_each_member's_sign": {"agree": 6, "disagree": 1}, "on_each_pair's_order": {"agree": 16, "disagree": 5}, "mean_difference": -0.484, "mean_absolute_difference_as_percent_of_the_mean_size": 100.6, "mean_absolute_difference_in_changes_between_members_as_percent_of_their_mean_size": 96.2}}}, {"quantity": "the mean weak-field Hall coefficient at 295 K, for equal relaxation times, in 1e-10 m³/C", "methods_and_checks": ["Plane-wave PAW DFT, on perfect crystals at zero pressure, some of which may really be disordered, or stable only at another pressure or temperature. The main method is r²SCAN. Every method takes the main one's 0 K lattice. The transport is semiclassical, and the scattering isn't calculated: all states are assumed to have equal times. The mean is a third of the Hall tensor's trace, and is negative for electrons. Our Hall coefficients missed their lab check, which was fixed beforehand for equal paths. In 15 nonmagnetic compounds at room temperature, two of them silicides and none an aluminide, the main method's differed from the measured ones by a median 59%, with one sign wrong, and 5 of 14 elements' signs were wrong too. For equal times the compounds' differed by 57%, with no sign wrong. With the phonons' own scattering they differed by 39%, with no sign wrong, in the 14 that gave a value. Most of the measurements are of films or were read off figures, and three doubtful ones were left out. Other studies of three of our worst misses, which we looked for only afterwards, differ from those used by up to tenfold and lie nearer to ours, so these figures may overstate our errors up to twofold."], "members": [{"member": "PdBi2 (C2/m)", "note": "In HSE06 the program warned of a possible lower state, with a gap or unpaired spins, though true metals can get that warning too. None was searched for.", "r²SCAN": 2.6, "PBEsol": 2.29, "LAK": 2.65, "HSE06": 2.22, "r²SCAN with spin–orbit coupling": 0.178}, {"member": "PdBi2 (I4/mmm)", "note": "Dispersion may matter to its structure, and was left out, so any weakly bound layers or chains may lie too far apart. Its lattice has imaginary harmonic phonons at 295 K in r²SCAN, of up to 1i meV. Whether the real crystal keeps this structure wasn't calculated.", "r²SCAN": -1.26, "PBEsol": -1.11, "LAK": -1.36, "HSE06": -1.45, "r²SCAN with spin–orbit coupling": -4.01}, {"member": "PdBi (Cmc2_1)", "note": "In HSE06 the program warned of a possible lower state, with a gap or unpaired spins, though true metals can get that warning too. None was searched for. In r²SCAN its bands' parts of the mean Hall coefficient for equal paths nearly cancel, so unequal scattering could change even its sign.", "r²SCAN": 1.62, "PBEsol": 1.37, "LAK": 1.71, "HSE06": 1.54, "r²SCAN with spin–orbit coupling": 2.27}, {"member": "PdBi (P2_1/c)", "note": "In HSE06 the program warned of a possible lower state, with a gap or unpaired spins, though true metals can get that warning too. None was searched for. In r²SCAN its bands' parts of the mean Hall coefficient for equal paths nearly cancel, so unequal scattering could change even its sign.", "r²SCAN": 0.895, "PBEsol": 0.66, "LAK": 0.973, "HSE06": 0.883, "r²SCAN with spin–orbit coupling": 2.16}, {"member": "PdBi (P6_3/mmc)", "note": "In HSE06 the program warned of a possible lower state, with a gap or unpaired spins, though true metals can get that warning too. None was searched for.", "r²SCAN": -1.14, "PBEsol": -1.14, "LAK": -1.14, "HSE06": -1.08, "r²SCAN with spin–orbit coupling": -1.98}, {"member": "Pd5Bi2 (C2/m)", "note": "In HSE06 the program warned of a possible lower state, with a gap or unpaired spins, though true metals can get that warning too. None was searched for. In r²SCAN its bands' parts of the mean Hall coefficient for equal paths nearly cancel, so unequal scattering could change even its sign. In r²SCAN and LAK the Hall tensor's terms change sharply with energy, which our row of energies may not resolve, so at 295 K it may be 10% off or more.", "r²SCAN": 0.697, "PBEsol": 0.75, "LAK": 0.363, "HSE06": 0.456, "r²SCAN with spin–orbit coupling": 1.42}, {"member": "Pd3Bi (Pmma)", "note": "In HSE06 the program warned of a possible lower state, with a gap or unpaired spins, though true metals can get that warning too. None was searched for. For a field along at least one axis, the Hall coefficient's sign depends on the scattering.", "r²SCAN": -2.42, "PBEsol": -2.63, "LAK": -2.13, "HSE06": -1.73, "r²SCAN with spin–orbit coupling": -1.97}], "agreement": {"margin": 0.05, "all methods": {"on_each_member's_sign": {"agree": 7, "disagree": 0}, "on_each_pair's_order": {"agree": 14, "disagree": 5, "too_close_to_tell": 2}}, "PBEsol against r²SCAN": {"on_each_member's_sign": {"agree": 7, "disagree": 0}, "on_each_pair's_order": {"agree": 19, "disagree": 1, "too_close_to_tell": 1}, "mean_difference": -0.115, "mean_absolute_difference_as_percent_of_the_mean_size": 11.4, "mean_absolute_difference_in_changes_between_members_as_percent_of_their_mean_size": 9.7}, "LAK against r²SCAN": {"on_each_member's_sign": {"agree": 7, "disagree": 0}, "on_each_pair's_order": {"agree": 21, "disagree": 0}, "mean_difference": 0.0106, "mean_absolute_difference_as_percent_of_the_mean_size": 8.9, "mean_absolute_difference_in_changes_between_members_as_percent_of_their_mean_size": 10.2}, "HSE06 against r²SCAN": {"on_each_member's_sign": {"agree": 7, "disagree": 0}, "on_each_pair's_order": {"agree": 21, "disagree": 0}, "mean_difference": -0.0219, "mean_absolute_difference_as_percent_of_the_mean_size": 15.5, "mean_absolute_difference_in_changes_between_members_as_percent_of_their_mean_size": 17.5}, "r²SCAN with spin–orbit coupling against r²SCAN": {"on_each_member's_sign": {"agree": 7, "disagree": 0}, "on_each_pair's_order": {"agree": 16, "disagree": 4, "too_close_to_tell": 1}, "mean_difference": -0.418, "mean_absolute_difference_as_percent_of_the_mean_size": 85.6, "mean_absolute_difference_in_changes_between_members_as_percent_of_their_mean_size": 86.7}}}, {"quantity": "the transverse magnetoresistance at 295 K, in 10 T and for a path of 10 nm, in %", "methods_and_checks": ["Plane-wave PAW DFT, on perfect crystals at zero pressure, some of which may really be disordered, or stable only at another pressure or temperature. The main method is r²SCAN. Every method takes the main one's 0 K lattice. The transport is semiclassical, and the scattering isn't calculated: all states are assumed to have equal paths. It's a mean over three axes at right angles, and has no lab check."], "members": [{"member": "PdBi2 (C2/m)", "note": "In HSE06 the program warned of a possible lower state, with a gap or unpaired spins, though true metals can get that warning too. None was searched for.", "r²SCAN": 3.4, "PBEsol": 3.5, "LAK": 3.3, "HSE06": 3.5, "r²SCAN with spin–orbit coupling": 1.7}, {"member": "PdBi2 (I4/mmm)", "note": "Dispersion may matter to its structure, and was left out, so any weakly bound layers or chains may lie too far apart. Its lattice has imaginary harmonic phonons at 295 K in r²SCAN, of up to 1i meV. Whether the real crystal keeps this structure wasn't calculated.", "r²SCAN": 1.2, "PBEsol": 1.2, "LAK": 1.2, "HSE06": 1.2, "r²SCAN with spin–orbit coupling": 1.1}, {"member": "PdBi (Cmc2_1)", "note": "In HSE06 the program warned of a possible lower state, with a gap or unpaired spins, though true metals can get that warning too. None was searched for.", "r²SCAN": 2.7, "PBEsol": 2.6, "LAK": 2.7, "HSE06": 2.8, "r²SCAN with spin–orbit coupling": 2.4}, {"member": "PdBi (P2_1/c)", "note": "In HSE06 the program warned of a possible lower state, with a gap or unpaired spins, though true metals can get that warning too. None was searched for.", "r²SCAN": 3.6, "PBEsol": 3.6, "LAK": 3.5, "HSE06": 3.5, "r²SCAN with spin–orbit coupling": 2.3}, {"member": "PdBi (P6_3/mmc)", "note": "In HSE06 the program warned of a possible lower state, with a gap or unpaired spins, though true metals can get that warning too. None was searched for.", "r²SCAN": 0.83, "PBEsol": 0.89, "LAK": 0.85, "HSE06": 0.84, "r²SCAN with spin–orbit coupling": 0.85}, {"member": "Pd5Bi2 (C2/m)", "note": "In HSE06 the program warned of a possible lower state, with a gap or unpaired spins, though true metals can get that warning too. None was searched for.", "r²SCAN": 3.9, "PBEsol": 4.0, "LAK": 3.8, "HSE06": 3.8, "r²SCAN with spin–orbit coupling": 2.6}, {"member": "Pd3Bi (Pmma)", "note": "In HSE06 the program warned of a possible lower state, with a gap or unpaired spins, though true metals can get that warning too. None was searched for.", "r²SCAN": 2.8, "PBEsol": 2.3, "LAK": 3.0, "HSE06": 3.0, "r²SCAN with spin–orbit coupling": 2.7}], "agreement": {"margin": 0.01, "all methods": {"on_each_member's_sign": {"agree": 7, "disagree": 0}, "on_each_pair's_order": {"agree": 14, "disagree": 6, "too_close_to_tell": 1}}, "PBEsol against r²SCAN": {"on_each_member's_sign": {"agree": 7, "disagree": 0}, "on_each_pair's_order": {"agree": 20, "disagree": 1}, "mean_difference": -0.0486, "mean_absolute_difference_as_percent_of_the_mean_size": 4.7, "mean_absolute_difference_in_changes_between_members_as_percent_of_their_mean_size": 15.4}, "LAK against r²SCAN": {"on_each_member's_sign": {"agree": 7, "disagree": 0}, "on_each_pair's_order": {"agree": 21, "disagree": 0}, "mean_difference": -0.0114, "mean_absolute_difference_as_percent_of_the_mean_size": 2.8, "mean_absolute_difference_in_changes_between_members_as_percent_of_their_mean_size": 8.4}, "HSE06 against r²SCAN": {"on_each_member's_sign": {"agree": 7, "disagree": 0}, "on_each_pair's_order": {"agree": 20, "disagree": 0, "too_close_to_tell": 1}, "mean_difference": 0.03, "mean_absolute_difference_as_percent_of_the_mean_size": 3.3, "mean_absolute_difference_in_changes_between_members_as_percent_of_their_mean_size": 9.5}, "r²SCAN with spin–orbit coupling against r²SCAN": {"on_each_member's_sign": {"agree": 7, "disagree": 0}, "on_each_pair's_order": {"agree": 16, "disagree": 5}, "mean_difference": -0.683, "mean_absolute_difference_as_percent_of_the_mean_size": 26.2, "mean_absolute_difference_in_changes_between_members_as_percent_of_their_mean_size": 59.6}}}, {"quantity": "the mean weak-field Hall coefficient at 295 K, for the phonons' own scattering, in 1e-10 m³/C", "methods_and_checks": ["Plane-wave PAW DFT, on perfect crystals at zero pressure, some of which may really be disordered, or stable only at another pressure or temperature. The main method is r²SCAN. The linearised Boltzmann equation was solved at 295 K, at each functional's own 0 K lattice and without spin–orbit coupling, with harmonic phonons and their couplings from density-functional perturbation theory. It leaves out thermal expansion, anharmonicity, defects and all other scattering. The mean is a third of the Hall tensor's trace, and is negative for electrons. Our Hall coefficients missed their lab check, which was fixed beforehand for equal paths. In 15 nonmagnetic compounds at room temperature, two of them silicides and none an aluminide, the main method's differed from the measured ones by a median 59%, with one sign wrong, and 5 of 14 elements' signs were wrong too. For equal times the compounds' differed by 57%, with no sign wrong. With the phonons' own scattering they differed by 39%, with no sign wrong, in the 14 that gave a value. Most of the measurements are of films or were read off figures, and three doubtful ones were left out. Other studies of three of our worst misses, which we looked for only afterwards, differ from those used by up to tenfold and lie nearer to ours, so these figures may overstate our errors up to twofold."], "members": [{"member": "PdBi2 (I4/mmm)", "note": "Dispersion may matter to its structure, and was left out, so any weakly bound layers or chains may lie too far apart. Its lattice has imaginary harmonic phonons at 295 K in r²SCAN, of up to 1i meV. Whether the real crystal keeps this structure wasn't calculated. There's no value in r²SCAN.", "PBEsol": -0.913, "RPBE": -0.911}, {"member": "PdBi (P6_3/mmc)", "note": "In HSE06 the program warned of a possible lower state, with a gap or unpaired spins, though true metals can get that warning too. None was searched for.", "r²SCAN": -1.42, "PBEsol": -1.2, "RPBE": -1.41}], "agreement": {"margin": 0.05, "all methods": {"on_each_member's_sign": {"agree": 2, "disagree": 0}, "on_each_pair's_order": {"agree": 1, "disagree": 0}}, "RPBE against PBEsol": {"on_each_member's_sign": {"agree": 2, "disagree": 0}, "on_each_pair's_order": {"agree": 1, "disagree": 0}, "mean_difference": -0.104, "mean_absolute_difference_as_percent_of_the_mean_size": 10.0, "mean_absolute_difference_in_changes_between_members_as_percent_of_their_mean_size": 73.9}}}]}